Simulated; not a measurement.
{"formula": "Cs2BeF4", "space_group": "Pnma", "property": "relaxed structure and formation energy", "method": {"name": "r²SCAN", "program": "dft", "known_error": "On oxides and halides in our tests, it missed measured formation enthalpies by 0.07 eV per atom and volumes by 1% on average. Its competing phases and elements may have used one too. Put on one zero, their energies agreed within 0.13 meV per atom in nine of ten, but about one magnetic run in fifty ended in another state."}, "notes": ["A learned potential took the relaxation's first steps, and DFT finished it. No distortion of lower symmetry was looked for, except any that an order of spins or orbitals brings, so the crystal may be unstable against one.", "The hull is built from a list of measured and predicted phases of these elements, in the same method. Most of those were relaxed by a learned potential and then loosely by DFT, which in a few left the potential's cell as it was.", "A label such as Cs1 counts that element's sites, in the structure's order.", "The formation energy is relative to bcc Cs, hcp Be and F₂ molecules.", "The gap of a halide in r²SCAN is typically 25 to 35% too narrow, by our tests."], "caution": "Some of these results are doubtful; see the notes after them.", "structure": {"cell": {"a": 8.155, "b": 6.129, "c": 10.698}, "sites": [["Cs", "4c", 0.0149, 0.25, 0.1878], ["Cs", "4c", 0.3369, 0.25, 0.905], ["Be", "4c", 0.256, 0.25, 0.5838], ["F", "4c", 0.1947, 0.25, 0.4454], ["F", "4c", 0.4458, 0.25, 0.5918], ["F", "8d", 0.1872, 0.0425, 0.6494]], "relaxed_in": "r²SCAN", "before_relaxation": {"source": "a calculated one from the Materials Project", "space_group": "Pnma", "cell": {"a": 8.127, "b": 6.116, "c": 10.711}, "sites": [["Cs", "4c", 0.0132, 0.25, 0.1895], ["Cs", "4c", 0.3378, 0.25, 0.9062], ["Be", "4c", 0.2597, 0.25, 0.5839], ["F", "4c", 0.1941, 0.25, 0.4461], ["F", "4c", 0.4505, 0.25, 0.5903], ["F", "8d", 0.191, 0.0419, 0.6503]]}}, "values": {"formation_energy_eV_per_atom": -3.312, "energy_above_hull_meV_per_atom": 0, "cohesive_energy_eV_per_atom": 4.55, "band_gap_eV": 7.86, "gap_is_direct": false, "least_direct_gap_eV": 7.91, "density_g_per_cm3": 4.36, "volume_Å3_per_atom": 19.1, "magnetic_order": "none", "dimensions_of_bonding": 3, "is_polar": false, "nearest_neighbours_Å": {"Be–F": 1.55, "Cs–F": 2.97}, "neighbours": {"Cs1": "9 F at 2.97 to 3.25 Å", "Cs2": "11 F at 3.11 to 3.47 Å and 2 Be at 3.42 and 3.50 Å", "Be": "4 F (1 at 1.55 and 3 at 1.56 Å) [BeF₄ tetrahedron]", "F1": "1 Be at 1.56 Å and 5 Cs at 2.97 to 3.33 Å", "F2": "1 Be at 1.55 Å and 5 Cs at 3.04 to 3.47 Å", "F3": "1 Be at 1.56 Å and 5 Cs at 2.99 to 3.25 Å"}, "lowest_mixture_of_other_formulas": [{"formula": "Cs3BeF5", "space_group": "I4/mcm", "share_of_atoms": 0.643, "formation_energy_eV_per_atom": -3.211, "structure_is_by_analogy": true}, {"formula": "CsBeF3", "space_group": "Pnma", "share_of_atoms": 0.357, "formation_energy_eV_per_atom": -3.383, "structure_is_from": "the Materials Project"}], "energy_above_that_mixture_meV_per_atom": -39}, "notes_on_the_results": {"notes": ["Learned potentials relaxed some other structures of this formula and put them higher, and DFT didn't calculate them, so one may still be lower. The nearest is in space group P2_1/c, and is estimated to lie about 45 meV per atom higher.", "The relaxed crystal is itself among the listed phases, one from the Materials Project, and the Materials Project or the COD lists a sample in its space group.", "No moments survive from a start with parallel spins.", "The band gap is indirect, from a point near k = (0, 0.29, 0) to Γ. The least direct gap lies at Γ. Here k is in the reciprocal axes of the conventional cell."]}, "run_times": {"relaxation_and_ground_state": ["r²SCAN single point (28 atoms, 24 k-points, spin-polarised): 33 s on 4 vCPUs (AMD EPYC).", "r²SCAN single point (28 atoms, 72 k-points): 14 s on 16 vCPUs (AMD EPYC).", "r²SCAN relaxation (28 atoms, 24 k-points, 5 steps): 12 s on 16 vCPUs (AMD EPYC).", "r²SCAN single point with band energies, 2 runs (28 atoms, 24 k-points): 11 s (bands at 11 k-points) and 14 s (bands at 43 k-points) on 16 vCPUs (AMD EPYC).", "Together these used 16 vCPU-minutes."]}}